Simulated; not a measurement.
{"title": "Selective deposition: a molecule's loss from a full layer of aniline on bare Ru(0001), by H₂O [water]", "notation": "A star marks what is bound to the surface. Where an atom or a bond is called the face's, it may be the layer's.", "scope": "Only a few sorts of loss were searched, and “the by-product” is whatever leaves the layer. The co-reactant has to react within the layer. Any that splits elsewhere on the metal and diffuses in is left out. No other isomer of what leaves was searched.", "series": [{"series": "Selective deposition: a molecule's loss from a layer of aniline on each surface, by H₂O [water]", "what_changes": "the surface"}, {"series": "Selective deposition: a molecule's loss from a layer of each inhibitor on bare Ru(0001), by H₂O [water]", "what_changes": "the inhibitor"}, {"series": "Selective deposition: a molecule's loss from a layer of aniline on bare Ru(0001), by each co-reactant", "what_changes": "the co-reactant"}], "method": {"slab": "The slab was cut from the bulk crystal, with 4 atomic layers. The lowest 2 are held at the bulk's places. Its pattern was then repeated in a wider cell. It carries a layer of C₆H₆N from aniline, held by N–Ru and C–Ru bonds (aniline → C₆H₆N* + ½ H₂), with 3 in the cell, or 1.9 per nm². Learned potentials proposed that packing, and it's full by our own criterion. For each sort of loss up to three molecules were tried, from the half that the potential finds better held (or the nearest pairs, for a disulfide), and the easiest is given. A weaker one may go sooner, and the last ones later. For this record DFT relaxed all but the 50 held atoms of the slab's 139 (Ru₁₀₀C₁₈H₁₈N₃), in a periodic cell of 13.49 by 13.49 Å at 120° (1.57 nm²) that is 25 Å high.", "dft": "Plane-wave PAW DFT, with a cutoff of 540 eV (around which the plane waves fade out), a 2×2 mesh of k-points shifted from Γ by 0.5 and 0.5 of a step, Gaussian smearing of 0.2 eV and a dipole correction. Each gas is one molecule in a box, at the same cutoff. Structures were converged on r²SCAN+rVV10's own forces, to 0.03 eV/Å unless a doubt says otherwise, by our optimiser, in which a learned potential only chooses the next point. Each energy is then a single point with a search for lower electronic states, magnetic ones included. The values in optB88-vdW, rev-vdW-DF2 and RPBE are such single points on r²SCAN+rVV10's structures, and not those methods' own minima or saddles. RPBE has no dispersion term, so can put a state that dispersion binds, as it does a large adsorbed molecule, far too high.", "search_for_poses": "The bound state is the lowest unreacted one that the searches for reactions met, so only places near the reacting sites were tried.", "search_for_reactions": "The sorts of reaction were chosen by rule, from the molecule's groups and the face's sites. Each was searched with the potential PET-MAD (PET-MAD-S 1.6, learned from r²SCAN without spin), with D3(BJ) added, from many docked starts at a few sites of each kind, by climbing from half-made bonds and by driving them. DFT followed the likeliest paths of the likeliest sorts, going by their tops and by how firmly their products are held. A product is its own path's, and a lower one may lie at another site. A saddle has a negative curvature in DFT, and was followed down on both sides. No barrier was searched for between the gas, the bound state and a path's own start. A lower path, or another reaction altogether, may exist.", "warnings": "The optimiser's points go through the program's interface for dynamics, which can warn of a trajectory's energy whenever the search jumps to an unrelated structure. A real change of electronic state at a given structure shows against its single point, and is then listed as a doubt.", "states": "All of these are r²SCAN+rVV10's, unless a key names another method. An atom's number is its place in the cell, and a bonded neighbour is any atom within about 1.3 times the sum of the covalent radii, which at a saddle can be a mere contact. Energies count from the surface before the step, with any arriving gas far away. An imaginary wavenumber is from DFT's curvature along a direction that the optimiser's model gave, so its size is a lower limit. Where a molecule has no bound empty level, its LUMO is a state of its box. A d band's centre is taken from 10 eV below the Fermi level to 5 eV above. The dipole is the whole cell's, and is positive where its positive end is on top. Lists of vibrations hold the other atoms still, and so can give a smaller imaginary one. Positions are those of the molecule and the atoms that hold it, with the vacuum along +z."}, "known_errors": ["This method's transition states missed our check against measurements: r²SCAN+rVV10 put 18 of 19, mostly of small molecules on silicon and metals, lower against the gas than experiments do, and was off by 0.38 eV on average (76% of their mean size, or 3.7 decades in a rate at 250 °C), and rev-vdW-DF2 by 0.30 eV (59%). A second check judged r²SCAN+rVV10's mean errors by pass marks that we fixed beforehand. Its measurements are mostly of small molecules, and its desorptions mostly of weakly bound ones, near 200 K. The 55 free-energy barriers to desorption from metals were 22% off, mostly too high, which passes, but is no better than guessing one value for all (rev-vdW-DF2 was 30% off, mostly too low, and misses). Without Au and Ag r²SCAN+rVV10's error is 32%, which would miss. The 31 on bare oxides and graphite were 18% off, which passes (rev-vdW-DF2 was 29% off, and misses). The 20 prefactors of desorption were 1.5 decades off, mostly too high, which only just passes, but is no better than guessing one value for all. The 16 free-energy barriers to a first reaction on metals were 26% off, mostly too low, which misses (rev-vdW-DF2 was 26% off, mostly too low, and misses). The 14 free-energy barriers to a layer's decomposition on metals were 51% off, mostly too high, which misses, and is no better than guessing one value for all (rev-vdW-DF2 was 50% off, and misses). The worst was four times too high, in a perfect layer that left its fragments no free site, and 3 more layers gave no value. The 10 chances that a precursor reacts at a collision were 4.2 decades off, too high in 8, which misses, and is no better than guessing one value for all (rev-vdW-DF2 was 4.0 decades off, too high in 8, and misses). About half of those references are our estimates from the dose that saturates a face, whereas the calculation is for its best site. The 12 chances that H₂ or CH₄ reacts at a collision with a metal were 1.6 decades off, too high in 12, which passes (rev-vdW-DF2 was 1.0 decades off, too high in 10, and passes). The 43 full layers' densities were 27% off, which misses. On metals the outcome was right for 42 of 43 molecules that react on heating, and 18 of 27 that leave whole, which misses. Another 5 of its slowest cases hadn't ended. No rate was checked for a precursor of Mo, Ru or Hf, on a native oxide, or for any precursor on a layer.", "Outside the rates, energies are electronic ones, extrapolated to no smearing, with no zero-point, thermal or entropy terms and no spin–orbit coupling. They hold for this slab and coverage, and the slab's size wasn't varied for this case.", "The layer is one small, perfect patch, and its neighbours' rearranging adds noise to every energy. A molecule beside a gap, a step or an earlier loss may go much sooner. One that has made further bonds to the face or to its neighbours, which this layer leaves out, may go much later.", "These are calculated steps on ideal slabs, and no forecast of whether or where a film grows, even where the methods agree. A rule that we built on such steps called 22 of 50 published cases of selective deposition rightly (44%), where always saying “no selectivity” gets 25."], "doubts": ["Some of these results are doubtful; see the notes after them."], "binding": {"value": {"quantity": "adsorption energy, which is negative where it binds. With its sign turned it's the barrier to desorption, if none lies in the way of adsorption", "eV": {"r²SCAN+rVV10": -0.98, "optB88-vdW": -0.82, "rev-vdW-DF2": -0.82, "RPBE": -0.13}, "agreement": "The slab's 3 methods with dispersion agree on the sign, and span 0.16 eV, or 16% of r²SCAN+rVV10's value. RPBE, without dispersion, has the same sign as r²SCAN+rVV10."}, "held_by": "1 bond between its O and the face's Ru and 1 hydrogen bond between its H and the face's N", "shortest_distances_Å": {"its O to the face's Ru": 2.23, "its H to the face's N": 1.57}, "its_most_stretched_bond": "O–H, by 8%", "states": {"the surface alone": {"bonded_neighbours_Å": {"Ru82": "9 Ru at 2.54 to 2.72", "N101": "H108 1.02, C102 1.36, Ru78 2.14"}, "bader_charges_e": {"Ru82": -0.01, "N101": -1.11}, "work_function_eV": 3.72, "d_band_centres_from_the_fermi_level_eV": {"Ru82": -1.74}, "dipole_e_Å": 1.22}, "the free molecule": {"bonded_neighbours_Å": {"O140": "H141 0.96, H142 0.96", "H141": "O140 0.96"}, "bader_charges_e": {"O140": -1.13, "H141": 0.57}, "homo_lumo_gap_eV": {"r²SCAN+rVV10": 7.22}}, "the bound molecule": {"bonded_neighbours_Å": {"Ru82": "O140 2.23, 9 Ru at 2.58 to 2.74", "N101": "H108 1.02, C102 1.37, Ru78 2.18", "O140": "H142 0.96, H141 1.04, Ru82 2.23", "H141": "O140 1.04"}, "bader_charges_e": {"Ru82": 0.15, "N101": -1.18, "O140": -1.19, "H141": 0.63, "sum over the atoms from the gas": 0.01}, "work_function_eV": 3.61, "dipole_e_Å": 1.32}}, "vibrations": {"method": "r²SCAN+rVV10, harmonic, with imaginary wavenumbers written as negative", "moving_atoms": "H3NO", "zero_point_energy_less_the_reactants_eV": 0.09, "wavenumbers_per_cm": [3789, 3407, 2378, 1679, 1284, 1077, 865, 776, 652, 444, 396, 370, 289, 255, 188]}, "positions_Å": "Ru78 6.78 0.76 12.33; Ru82 8.09 3.09 12.33; N101 6.67 0.63 14.50; C102 5.45 0.01 14.45; H108 7.40 -0.05 14.71; O140 7.92 2.90 14.54; H141 7.33 2.05 14.65; H142 8.79 2.65 14.86"}, "reactions": [{"sort": "the group's replacement by the co-reactant", "equation": "C₆H₆N* + H₂O → aniline + OH*", "reacting_bonds": {"where_the_path's_search_began": "at a Ru atom bonded to one C, one N and nine Ru, for the first molecule that was tried", "bonds_to_form": ["H141–N101"], "bonds_to_break": ["O140–H141"], "pairs_that_the_search_drew_together": ["O140–Ru78"], "bonds_free_to_break_or_stay": ["N101–Ru78", "C102–Ru78", "C103–Ru79", "C104–Ru79", "C105–Ru100", "C106–Ru99", "C106–Ru100", "C107–Ru99"]}, "outcome": "One saddle was found on the path. The product has a lower form, which a learned potential found and DFT relaxed, and the way to it wasn't calculated.", "values": [{"quantity": "barrier, from the bound molecule to the highest saddle", "eV": {"optB88-vdW": 0.06, "rev-vdW-DF2": 0.05}}, {"quantity": "energy of the highest saddle, from the reactants apart", "eV": {"optB88-vdW": -0.76, "rev-vdW-DF2": -0.77, "RPBE": -0.05}}, {"quantity": "reaction energy with all the products on the surface, from the reactants apart", "eV": {"optB88-vdW": -0.87, "rev-vdW-DF2": -0.86, "RPBE": -0.11}}, {"quantity": "reaction energy with the by-product in the gas, from the reactants apart", "eV": {"r²SCAN+rVV10": 2.12, "optB88-vdW": 1.59, "rev-vdW-DF2": 1.84, "RPBE": 0.23}, "agreement": "The slab's 3 methods with dispersion agree on the sign, and span 0.53 eV, or 25% of r²SCAN+rVV10's value. RPBE, without dispersion, has the same sign as r²SCAN+rVV10."}, {"quantity": "the same, with the product in its settled form", "eV": {"r²SCAN+rVV10": 1.93, "optB88-vdW": 1.5, "rev-vdW-DF2": 1.71, "RPBE": 0.15}, "agreement": "The slab's 3 methods with dispersion agree on the sign, and span 0.43 eV, or 22% of r²SCAN+rVV10's value. RPBE, without dispersion, has the same sign as r²SCAN+rVV10."}, {"quantity": "desorption energy of the by-product, which includes the surface's relaxation afterwards, with no barrier searched for", "eV": {"r²SCAN+rVV10": 3.12, "optB88-vdW": 2.46, "rev-vdW-DF2": 2.7, "RPBE": 0.33}, "agreement": "The slab's 3 methods with dispersion agree on the sign, and span 0.66 eV, or 21% of r²SCAN+rVV10's value. RPBE, without dispersion, has the same sign as r²SCAN+rVV10."}], "notes": ["In the potential, 1 of the 25 paths that were found reached the product with no saddle."], "states": [{"state": "the path's start", "is": "a minimum", "energy_eV": -0.98, "lengths_Å": {"H141–N101": 1.57, "O140–H141": 1.04, "O140–Ru78": 3.28, "N101–Ru78": 2.18, "C102–Ru78": 2.61, "C103–Ru79": 2.15, "C104–Ru79": 2.43, "C105–Ru100": 2.18, "C106–Ru99": 2.56, "C106–Ru100": 2.57, "C107–Ru99": 2.16}, "bonded_neighbours_Å": {"Ru78": "N101 2.18, 9 Ru at 2.58 to 2.75", "Ru79": "C103 2.15, C104 2.43, 9 Ru at 2.60 to 2.80", "Ru99": "C107 2.16, 9 Ru at 2.58 to 2.80", "Ru100": "C105 2.18, 9 Ru at 2.58 to 2.73", "N101": "H108 1.02, C102 1.37, Ru78 2.18", "C102": "N101 1.37, C103 1.45, C107 1.45", "C103": "H109 1.08, C104 1.44, C102 1.45, Ru79 2.15", "C104": "H110 1.09, C103 1.44, C105 1.44, Ru79 2.43", "C105": "H111 1.08, C106 1.43, C104 1.44, Ru100 2.18", "C106": "H112 1.09, C105 1.43, C107 1.44", "C107": "H113 1.09, C106 1.44, C102 1.45, Ru99 2.16", "O140": "H142 0.96, H141 1.04, Ru82 2.23", "H141": "O140 1.04"}, "bader_charges_e": {"Ru78": 0.16, "Ru79": 0.1, "Ru99": 0.1, "Ru100": 0.12, "N101": -1.18, "C102": 0.42, "C103": -0.11, "C104": -0.12, "C105": -0.11, "C106": -0.12, "C107": -0.12, "O140": -1.19, "H141": 0.63, "sum over the atoms from the gas": 0.01}, "work_function_eV": 3.61, "dipole_e_Å": 1.32, "other_bonds_since_the_reactants": "Ru82–O140 formed"}, {"state": "the saddle", "is": "a saddle", "lengths_Å": {"H141–N101": 1.23, "O140–H141": 1.26, "O140–Ru78": 3.2, "N101–Ru78": 2.19, "C102–Ru78": 2.62, "C103–Ru79": 2.15, "C104–Ru79": 2.4, "C105–Ru100": 2.18, "C106–Ru99": 2.55, "C106–Ru100": 2.56, "C107–Ru99": 2.16}, "angles_deg": {"O140–H141–N101": 163, "Ru78–N101–H141": 93}, "imaginary_wavenumber_per_cm": 899, "bonded_neighbours_Å": {"Ru78": "N101 2.19, 9 Ru at 2.56 to 2.76", "Ru79": "C103 2.15, C104 2.40, 9 Ru at 2.61 to 2.81", "Ru99": "C107 2.16, 9 Ru at 2.59 to 2.81", "Ru100": "C105 2.18, 9 Ru at 2.58 to 2.73", "N101": "H108 1.02, H141 1.23, C102 1.38, Ru78 2.19", "C102": "N101 1.38, C103 1.44, C107 1.45", "C103": "H109 1.08, C104 1.44, C102 1.44, Ru79 2.15", "C104": "H110 1.09, C103 1.44, C105 1.44, Ru79 2.40", "C105": "H111 1.08, C106 1.43, C104 1.44, Ru100 2.18", "C106": "H112 1.09, C105 1.43, C107 1.44", "C107": "H113 1.09, C106 1.44, C102 1.45, Ru99 2.16", "O140": "H142 0.96, Ru82 2.16", "H141": "N101 1.23"}, "bader_charges_e": {"Ru78": 0.15, "Ru79": 0.1, "Ru99": 0.1, "Ru100": 0.12, "N101": -1.21, "C102": 0.39, "C103": -0.11, "C104": -0.12, "C105": -0.11, "C106": -0.11, "C107": -0.12, "O140": -1.17, "H141": 0.59}, "work_function_eV": 3.58, "dipole_e_Å": 1.34, "other_bonds_since_the_reactants": "Ru82–O140 formed"}, {"state": "the path's end", "is": "a minimum", "lengths_Å": {"H141–N101": 1.04, "O140–H141": 1.84, "O140–Ru78": 3.26, "N101–Ru78": 2.19, "C102–Ru78": 2.7, "C103–Ru79": 2.15, "C104–Ru79": 2.44, "C105–Ru100": 2.18, "C106–Ru99": 2.62, "C106–Ru100": 2.49, "C107–Ru99": 2.16}, "bonded_neighbours_Å": {"Ru78": "N101 2.19, 9 Ru at 2.56 to 2.76", "Ru79": "C103 2.15, C104 2.44, 9 Ru at 2.61 to 2.80", "Ru99": "C107 2.16, 9 Ru at 2.58 to 2.80", "Ru100": "C105 2.18, C106 2.49, 9 Ru at 2.59 to 2.74", "N101": "H108 1.01, H141 1.04, C102 1.40, Ru78 2.19", "C102": "N101 1.40, C103 1.43, C107 1.44", "C103": "H109 1.08, C102 1.43, C104 1.44, Ru79 2.15", "C104": "H110 1.09, C105 1.44, C103 1.44, Ru79 2.44", "C105": "H111 1.08, C106 1.43, C104 1.44, Ru100 2.18", "C106": "H112 1.09, C105 1.43, C107 1.45, Ru100 2.49", "C107": "H113 1.09, C102 1.44, C106 1.45, Ru99 2.16", "O140": "H142 0.96, Ru82 2.07", "H141": "N101 1.04"}, "bader_charges_e": {"Ru78": 0.14, "Ru79": 0.09, "Ru99": 0.1, "Ru100": 0.12, "N101": -1.2, "C102": 0.34, "C103": -0.1, "C104": -0.12, "C105": -0.11, "C106": -0.11, "C107": -0.11, "O140": -1.14, "H141": 0.5}, "work_function_eV": 3.56, "dipole_e_Å": 1.36, "other_bonds_since_the_reactants": "Ru82–O140 formed"}, {"state": "the surface after the step", "is": "a minimum", "lengths_Å": {"O140–Ru78": 3.25}, "bonded_neighbours_Å": {"Ru78": "9 Ru at 2.54 to 2.70", "Ru79": "9 Ru at 2.58 to 2.71", "Ru99": "9 Ru at 2.58 to 2.71", "Ru100": "9 Ru at 2.55 to 2.72", "O140": "H142 0.97, Ru82 2.00"}, "bader_charges_e": {"Ru78": -0.07, "Ru100": -0.04, "O140": -1.09}, "work_function_eV": 4.17, "dipole_e_Å": 0.85, "other_bonds_since_the_reactants": "Ru82–O140 formed"}, {"state": "the leaving gas", "is": "a molecule of C₆H₇N", "lengths_Å": {"H141–N101": 1.01}, "bonded_neighbours_Å": {"N101": "H141 1.01, H108 1.01, C102 1.39", "C102": "N101 1.39, C103 1.40, C107 1.40", "C103": "H109 1.08, C104 1.39, C102 1.40", "C104": "H110 1.08, C103 1.39, C105 1.39", "C105": "H111 1.08, C106 1.39, C104 1.39", "C106": "H112 1.08, C107 1.39, C105 1.39", "C107": "H113 1.08, C106 1.39, C102 1.40", "H141": "N101 1.01"}, "bader_charges_e": {"N101": -1.15, "C102": 0.42, "C103": -0.02, "C104": -0.01, "C105": -0.02, "C106": -0.01, "C107": -0.02, "H141": 0.39}, "homo_lumo_gap_eV": {"r²SCAN+rVV10": 4.29}}, {"state": "the settled product", "bonded_neighbours_Å": {"Ru78": "O140 2.16, 9 Ru at 2.58 to 2.73", "Ru79": "9 Ru at 2.57 to 2.72", "Ru99": "9 Ru at 2.57 to 2.71", "Ru100": "9 Ru at 2.55 to 2.71", "O140": "H142 0.96, Ru78 2.16, Ru77 2.19, Ru82 2.20"}, "bader_charges_e": {"Ru78": 0.11, "Ru79": -0.07, "Ru100": -0.04, "O140": -1.16}, "work_function_eV": 3.88, "dipole_e_Å": 1.1}], "vibrations_at_its_top": {"method": "r²SCAN+rVV10, harmonic, with imaginary wavenumbers written as negative", "moving_atoms": "C6H8NO", "zero_point_energy_less_the_reactants_eV": -0.01, "wavenumbers_per_cm": [3805, 3447, 3150, 3137, 3123, 3080, 3075, 1704, 1480, 1450, 1421, 1411, 1360, 1348, 1302, 1247, 1197, 1128, 1113, 990, 986, 935, 859, 839, 812, 778, 763, 753, 735, 717, 647, 599, 568, 525, 493, 483, 425, 400, 369, 348, 301, 271, 255, 211, 134, 125, 88, -897]}}], "notes_on_the_results": {"doubts": ["The layer is crowded, in that its weakest molecule gains 0.5 eV less than a lone one in r²SCAN+rVV10. Any one molecule's loss can relieve that, so a fast loss may only thin the layer."]}, "run_times": ["r²SCAN+rVV10 relaxation, with the learned potential PET-MAD choosing the steps, 8 runs (128 to 142 atoms): 325 to 675 s each on 16 vCPUs (AMD EPYC, Intel Xeon).", "r²SCAN+rVV10 single point, with a search for lower electronic states, 14 runs (128 to 142 atoms): 1,673 to 2,820 s each on 16 vCPUs (AMD EPYC, Intel Xeon).", "r²SCAN+rVV10 relaxation of a molecule in the DFT code, with the learned potential PET-MAD choosing the steps, 3 runs (3 to 14 atoms): 14 to 148 s each on 8 vCPUs (AMD EPYC, Intel Xeon).", "r²SCAN+rVV10 single point of a molecule in the DFT code, with a search for lower electronic states, 3 runs (3 to 14 atoms): 15 to 137 s each on 8 vCPUs (AMD EPYC, Intel Xeon).", "search for the step's paths with the learned potential PET-MAD and D3(BJ) (142 atoms): 2,676 s on 32 vCPUs (AMD EPYC).", "r²SCAN+rVV10 search for saddles and their ends in the DFT code, with the learned potential PET-MAD choosing the steps, 2 runs (142 atoms): 2,600 to 4,456 s each on 16 vCPUs (AMD EPYC).", "anneals by molecular dynamics, and relaxations with a learned potential, and not DFT, 2 runs (128 atoms): 28 to 51 s each on one shared H100.", "rev-vdW-DF2 single point, with a search for lower electronic states, 2 runs (128 to 139 atoms): 881 to 1,175 s each on 16 vCPUs (AMD EPYC, Intel Xeon).", "optB88-vdW single point, with a search for lower electronic states, 2 runs (128 to 139 atoms): 817 to 975 s each on 16 vCPUs (AMD EPYC).", "RPBE single point, with a search for lower electronic states, 2 runs (128 to 139 atoms): 773 to 1,014 s each on 16 vCPUs (AMD EPYC, Intel Xeon).", "rev-vdW-DF2 single point of a molecule in the DFT code, with a search for lower electronic states, 3 runs (3 to 14 atoms): 9 to 43 s each on 8 vCPUs (AMD EPYC).", "optB88-vdW single point of a molecule in the DFT code, with a search for lower electronic states, 3 runs (3 to 14 atoms): 16 to 49 s each on 8 vCPUs (AMD EPYC).", "RPBE single point of a molecule in the DFT code, with a search for lower electronic states, 3 runs (3 to 14 atoms): 6 to 27 s each on 8 vCPUs (AMD EPYC).", "rev-vdW-DF2 single points on 4 structures in the DFT code, with a search for lower electronic states, 2 runs (142 atoms): 3,247 to 3,551 s each on 16 vCPUs (AMD EPYC).", "optB88-vdW single points on 4 structures in the DFT code, with a search for lower electronic states, 2 runs (142 atoms): 3,959 to 4,907 s each on 16 vCPUs (AMD EPYC, Intel Xeon).", "RPBE single points on 4 structures in the DFT code, with a search for lower electronic states, 2 runs (142 atoms): 3,030 to 3,787 s each on 16 vCPUs (AMD EPYC).", "r²SCAN+rVV10 force constants by finite differences in the DFT code, 10 runs (128 to 142 atoms): 772 to 5,579 s each on 16 vCPUs (AMD EPYC, Intel Xeon).", "r²SCAN+rVV10 force constants by finite differences in the DFT code, 2 runs (3 to 14 atoms): 57 to 587 s each on 8 vCPUs (AMD EPYC, Intel Xeon)."]}